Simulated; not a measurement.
{"formula": "Rh2VGe", "space_group": "Cmcm", "property": "plasma frequency and Fermi velocity", "method": {"name": "r²SCAN", "program": "The DFT code and BoltzTraP2 26.3.1", "known_error": "In our tests on 28 metals, its plasma frequencies missed the measured ones by 13% in the median and were mostly too high, most of all in the magnets Fe and FeSn, at 1.7 and 2.6 times the measured."}, "notes": ["BoltzTraP2 interpolated the bands from 405 irreducible k-points. The sums over the Fermi surface are at 300 K, without spin–orbit coupling. The plasma frequency is Drude's, unscreened. All electrons are taken to have one mean free path λ, which isn't calculated. Correlations that make electrons heavier are left out.", "These are the figures of the magnetic order that is given, and can change much with that order.", "The remaining notes are on the crystal's structure and ground state.", "r²SCAN can give a metal moments that are too large, or that the real one lacks, and can choose the wrong order."], "values": {"plasma_frequency_eV": 2.58, "rms_fermi_velocity_1e5_m_per_s": 2.38, "resistivity_times_mean_free_path_1e-16_ohm_m2": 20.7, "lowest_plasma_frequency_eV": 1.88, "highest_plasma_frequency_eV": 3.58, "resistivity_times_mean_free_path_along_best_axis_1e-16_ohm_m2": 11.9, "resistivity_times_mean_free_path_along_worst_axis_1e-16_ohm_m2": 37.8}, "structure": {"cell": {"a": 2.87, "b": 10.916, "c": 7.164}, "sites": [["Rh", "8f", 0, 0.1236, 0.0475], ["V", "4c", 0, 0.473, 0.25], ["Ge", "4c", 0, 0.7584, 0.25]], "relaxed_in": "r²SCAN", "starting_structure": "a calculated one from the Alexandria database"}, "ground_state": {"method": "r²SCAN", "program": "dft", "energy_above_hull_meV_per_atom": 31, "magnetic_order": "antiferromagnetic"}, "notes_on_the_results": {"notes": ["The plasma frequency is 3.58 eV along a, 1.90 along b and 1.88 along c, with a root mean square of 2.58. On their own k-mesh, these sums have 0.63 states per eV and atom at the Fermi level.", "The resistivity times λ is 11.9 × 10⁻¹⁶ Ω m² along a, 28.8 along c and 37.8 along b, with a harmonic mean of 20.7.", "The remaining notes are on the crystal's structure and ground state.", "The crystal lies 31 meV per atom above another structure of this formula, one built by analogy in space group I4/mmm."]}, "run_times": {"this_property": ["r²SCAN single point with band energies, 5 runs (16 atoms, 450 k-points, spin-polarised): from 63 s (bands at 72 k-points) to 2.0 min (bands at 320 k-points) on 16 vCPUs (Intel Xeon), summing to 7.8 min.", "BoltzTraP2, band interpolation and Boltzmann transport, 3 runs (16 atoms, 20 bands): from 4 s (72 irreducible k-points) to 5 s (405 irreducible k-points) on 4 vCPUs (Intel Xeon), summing to 13 s.", "Together these used 2.1 vCPU-hours."]}}